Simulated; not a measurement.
{"film": "organosilicate glass (SiCOH) with one methyl group to three Si", "guest": "Mn", "charge": "0", "method": "Plane-wave PAW DFT in our DFT code, at Γ, in fixed periodic cells with one added atom of the guest. Many starts were proposed by a learned potential, and r²SCAN found every structure here, with a cutoff of 330 eV, coarse grids and a held total spin. Energies are single points at those structures, with a free spin and the program's search for lower electronic states, in r²SCAN, r²SCAN+rVV10 and PBEsol at 570 eV, and in HSE06 and DD-PBE0 at 510 eV. (The cutoffs are smooth, and the program's warnings quote their upper ends, 10% higher.) Another method may prefer another site, spin or path than r²SCAN's. DD-PBE0 is PBE0 with 1/ε∞ of exact exchange, here 0.48. A full shell with a wide gap was tested for a magnetic state only in r²SCAN. There is no spin–orbit coupling, and no thermal or zero-point term. A cell's highest filled and lowest empty Kohn–Sham levels are given where they lie at the guest, shifted for its images, which can put them outside the gap.", "cells": "The film is modelled by 5 periodic cells, with no surface, which were chosen from 12 for a low energy and a wide gap. Each was built from chosen groups, with no dangling bond, by Wooten, Winer and Weaire's bond switching on our own rough springs, at a chosen 1.72 g/cm³, so its chemistry is assumed, and a deposited film has more defects. The learned potential PET-MAD-S 1.6 then relaxed each, with or without a brief anneal, and kept whichever of 60 or more local disturbances lowered it, and r²SCAN+rVV10 relaxed it to zero stress. This record uses 3 of them.", "check_against_measurements": "This film and charge haven't been checked. In the method's main check, which it missed, singly charged ions' barriers in SiO₂ and As₂Se₃ were about a quarter too low. Six looser comparisons were from 56% too low to 31% too high, and four disputed or doubtful measurements were missed by factors of 2 to 9.", "known_errors": "Cells' barriers scatter by a median 21% of their mean. A missed chain leaves a barrier too high, and a missed site too low. Searched twice as hard from another seed, 11 barriers under 2.8 eV moved by a mean of 7% (37% at worst). Higher ones are usually too high: 11 moved by a mean of 12% (39% at worst), mostly downwards. The RPA, at r²SCAN's structures, differed from 113 full shells' barriers by a mean of 4%, and VASP's r²SCAN from 14 barriers by 1%. In cells four times as large, 9 barriers at charge +1 moved by a mean of 1.4%, and 3 other saddles weren't found again. Real films have rarer and deeper traps, and other defects, than a few small cells do.", "film_alone": {"atoms_in_a_cell": {"Si": 30, "C": 10, "O": 55, "H": 30}, "density_g_per_cm3": 1.79, "r²SCAN_permittivity_at_Γ_as_a_median_of_three_cells": {"static": 3.27, "optical": 2.07}, "gap_at_Γ_eV": {"r²SCAN": 6.36, "r²SCAN+rVV10": 6.22, "PBEsol": 5.68, "HSE06": 7.25, "DD-PBE0": 10.12}}, "definitions": "A cell's barrier is the highest top on the lowest chain of hops found that takes the guest from its lowest site to a site at least 10 Å away, and counts from the lowest site. The search, in r²SCAN, pulled the guest from the low sites in many directions, ran elastic bands between some of them, converged the saddles that mattered, and relaxed to both sides of each. The other methods were run only at the first site and r²SCAN's one or two highest tops, so they can miss their own highest. It's that atom's own barrier, with no field and no other defect. The charge is the whole cell's, and the barrier has no correction for its images. The film's strain energy is that of its atoms as they stand, with the guest taken away, over the untouched film. Its lasting change compares the last site with the first, each emptied and relaxed. Two of the film's atoms count as bonded up to 0.33 Å over their covalent radii's sum, unless both are Si, Ge, B or P and they share two or more N, O or C neighbours. A bond is listed as broken or made only if their distance also changes by over 0.5 Å, and a metal's contacts with metals, Si or Ge aren't listed.", "this_charge's_mean_energy_over_the_stablest_at_mid-gap_eV": {"r²SCAN": 0.0, "HSE06": 0.18}, "mean_barrier_eV": {"r²SCAN": 2.08, "r²SCAN+rVV10": 2.01, "PBEsol": 1.82, "HSE06": 2.28, "DD-PBE0": 2.5}, "methods_spread_percent_of_r²SCAN's": 33, "methods_agree_on_the_cells'_order": true, "rates": {"about": "log₁₀ of the rate a second of such a move, from each method's mean barrier, with an assumed prefactor of 10¹³ a second, no field, and the film and the charge unchanged. An error of 0.2 eV is 1.5 powers of ten at 400 °C.", "100 °C": {"r²SCAN": -15.1, "r²SCAN+rVV10": -14.1, "PBEsol": -11.6, "HSE06": -17.8, "DD-PBE0": -20.8, "r²SCAN's_slowest_and_fastest_cells": [-20.9, -11.6]}, "400 °C": {"r²SCAN": -2.6, "r²SCAN+rVV10": -2.0, "PBEsol": -0.6, "HSE06": -4.1, "DD-PBE0": -5.7, "r²SCAN's_slowest_and_fastest_cells": [-5.8, -0.6]}}, "by_cell": {"cell 1": {"search": "7 paths that a learned potential proposed, 148 pulls (6 of them drawing together atoms of the film that had lost a bond) and 12 bands met 98 sites and 37 converged saddles, in 10,430 force calls, of which the last 3,839 gained little or nothing.", "barrier_eV": {"r²SCAN": 1.82, "r²SCAN+rVV10": 1.73, "PBEsol": 1.68, "HSE06": 1.95, "DD-PBE0": 2.05}, "r²SCAN": {"lowest_site": {"film's_bonds_changed": {"broken": {"Si–O": 1}}, "neighbours_Å": "O 1.90, O 2.32, Si 2.50, O 2.54", "guest's_Bader_charge_e": 1.11, "cell's_moment_μB": 5.0, "guest's_Hirshfeld_moment_μB": 4.66, "highest_filled_level": {"over_the_film's_valence_edge_eV": 2.72, "share_on_the_guest": 0.41}, "lowest_empty_level": {"over_the_film's_valence_edge_eV": 5.5, "share_on_the_guest": 0.82}, "film's_strain_energy_eV": 5.75, "atoms_within_3.6_Å_of_the_guest_xyz": "O 0.72 1.70 0.45; O -1.60 1.06 -1.31; Si 0.91 -2.18 0.81; O -2.03 1.00 1.17; Si -2.40 1.87 -0.15; O -0.56 -0.50 -2.98; Si 0.94 2.37 1.88; Si -1.30 0.95 -2.93; Si -1.62 1.03 2.76; O 2.04 -2.75 -0.28; O 1.84 -1.94 2.17; O -0.28 1.89 2.92; O -1.38 -0.52 3.18"}, "highest_top": {"distance_from_the_lowest_site_Å": 2.1, "film's_bonds_changed_since_then": {"made": {"Si–O": 1}}, "neighbours_Å": "O 2.15", "guest's_Bader_charge_e": 0.36, "cell's_moment_μB": 5.0, "guest's_Hirshfeld_moment_μB": 4.85, "highest_filled_level": {"over_the_film's_valence_edge_eV": 4.69, "share_on_the_guest": 0.57}, "lowest_empty_level": {"over_the_film's_valence_edge_eV": 6.12, "share_on_the_guest": 0.49}, "film's_strain_energy_eV": 0.59, "atoms_within_3.6_Å_of_the_guest_xyz": "O -0.31 -0.31 2.10; O -2.12 -1.01 -1.56; Si -0.26 -2.03 2.13; H -0.88 1.91 -2.11; H -0.93 2.58 1.23; H 0.80 2.64 1.59; O -3.09 0.88 -0.14; Si -0.30 1.05 3.08; C -0.19 2.56 2.03; O 1.49 -2.59 -1.34; O 0.68 -3.00 1.17; Si -2.83 0.45 -1.68; O 2.76 -0.38 -2.12; Si 0.54 -3.49 -0.36"}, "hops": [{"top_eV": 1.82, "neighbours_at_the_top_Å": "O 2.15", "next_site_eV": 1.54, "neighbours_there_Å": "O 2.53", "guest_moves_Å": 3.6, "film's_largest_move_Å": 2.5, "lesser_sites_passed": 1}, {"top_eV": 1.76, "neighbours_at_the_top_Å": "O 2.32", "next_site_eV": 1.26, "neighbours_there_Å": "O 2.25", "guest_moves_Å": 5.3, "film's_largest_move_Å": 1.9, "lesser_sites_passed": 1}, {"top_eV": 1.63, "neighbours_at_the_top_Å": "none (the nearest is H at 2.63)", "next_site_eV": 1.05, "neighbours_there_Å": "O 2.59", "guest_moves_Å": 7.7, "film's_largest_move_Å": 0.7, "lesser_sites_passed": 1}], "film's_bonds_changed_at_the_end": {"made": {"Si–O": 1}}, "lasting_change_in_the_film_eV": 0.0}}, "cell 2": {"search": "4 paths that a learned potential proposed, 160 pulls (25 of them drawing together atoms of the film that had lost a bond) and 1 bands met 95 sites and 20 converged saddles, in 8,471 force calls, of which the last 3,953 gained little or nothing.", "barrier_eV": {"r²SCAN": 1.91, "r²SCAN+rVV10": 1.85, "PBEsol": 1.63, "HSE06": 2.06, "DD-PBE0": 2.32}, "r²SCAN": {"lowest_site": {"film's_bonds_changed": {"broken": {"C–H": 1}}, "neighbours_Å": "H 1.68, C 2.10, O 2.27", "guest's_Bader_charge_e": 1.18, "cell's_moment_μB": 5.0, "guest's_Hirshfeld_moment_μB": 4.75, "highest_filled_level": {"over_the_film's_valence_edge_eV": 2.09, "share_on_the_guest": 0.22}, "lowest_empty_level": {"over_the_film's_valence_edge_eV": 5.36, "share_on_the_guest": 0.79}, "film's_strain_energy_eV": 5.07, "atoms_within_3.6_Å_of_the_guest_xyz": "H 0.40 0.92 1.34; C -1.07 -0.31 -1.78; O 1.25 -1.89 0.04; H -0.62 0.35 -2.54; H -2.11 0.02 -1.65; H -0.19 3.01 0.18; O 0.00 -2.17 2.30; H -1.83 0.31 2.64; Si -0.98 -2.01 -2.36; H -0.91 2.81 -1.43; Si 1.31 -2.63 1.53; Si 1.81 -2.48 -1.42; O 0.58 -2.54 -2.41; O -2.37 -2.38 1.16"}, "highest_top": {"distance_from_the_lowest_site_Å": 4.7, "film's_bonds_changed_since_then": {"made": {"C–H": 1}}, "neighbours_Å": "H 1.84, O 2.28", "guest's_Bader_charge_e": 0.36, "cell's_moment_μB": 5.0, "guest's_Hirshfeld_moment_μB": 4.78, "highest_filled_level": {"over_the_film's_valence_edge_eV": 4.96, "share_on_the_guest": 0.53}, "film's_strain_energy_eV": 0.6, "atoms_within_3.6_Å_of_the_guest_xyz": "H 0.05 0.41 1.79; O 0.51 -2.18 0.43; H 1.26 1.14 -1.90; C 0.78 -0.25 2.46; Si 1.06 -2.00 2.00; O -2.86 -1.07 -0.10; H 1.70 0.25 2.71; H 0.14 -0.21 3.36; H 0.66 3.34 0.03; Si 0.07 -3.46 -0.50"}, "hops": [{"top_eV": 0.31, "neighbours_at_the_top_Å": "H 1.67, C 2.07, O 2.58", "next_site_eV": 0.01, "neighbours_there_Å": "H 1.67, C 2.10, O 2.31", "guest_moves_Å": 3.6, "film's_largest_move_Å": 5.0}, {"top_eV": 0.5, "top_is": "the highest point of a pull or a band, as no saddle converged", "neighbours_at_the_top_Å": "H 1.67, C 2.10, O 2.29", "next_site_eV": 0.14, "neighbours_there_Å": "H 1.67, C 2.12, O 2.43, O 2.46", "guest_moves_Å": 2.6, "film's_largest_move_Å": 5.1}, {"top_eV": 1.91, "top_is": "the highest point of a pull or a band, as no saddle converged", "neighbours_at_the_top_Å": "H 1.84, O 2.28", "next_site_eV": 1.2, "neighbours_there_Å": "O 2.52", "guest_moves_Å": 1.2, "film's_largest_move_Å": 3.4}, {"top_eV": 1.72, "neighbours_at_the_top_Å": "O 2.32", "next_site_eV": 0.91, "neighbours_there_Å": "none (the nearest is H at 2.90)", "guest_moves_Å": 7.2, "film's_largest_move_Å": 0.6}], "film's_bonds_changed_at_the_end": {"made": {"C–H": 1}}, "lasting_change_in_the_film_eV": 0.0}}, "cell 3": {"search": "10 paths that a learned potential proposed, 153 pulls (14 of them drawing together atoms of the film that had lost a bond) and 9 bands met 113 sites and 39 converged saddles, in 9,924 force calls, of which the last 3,772 gained little or nothing.", "barrier_eV": {"r²SCAN": 2.51, "r²SCAN+rVV10": 2.44, "PBEsol": 2.14, "HSE06": 2.82, "DD-PBE0": 3.14}, "r²SCAN": {"lowest_site": {"film's_bonds_changed": {"broken": {"Si–O": 1, "C–H": 1}, "made": {"Si–C": 1}}, "neighbours_Å": "H 1.66, O 1.88, O 2.36", "guest's_Bader_charge_e": 1.3, "cell's_moment_μB": 5.0, "guest's_Hirshfeld_moment_μB": 4.74, "highest_filled_level": {"over_the_film's_valence_edge_eV": 2.18, "share_on_the_guest": 0.56}, "lowest_empty_level": {"over_the_film's_valence_edge_eV": 5.89, "share_on_the_guest": 0.72}, "film's_strain_energy_eV": 6.74, "atoms_within_3.6_Å_of_the_guest_xyz": "H 1.23 0.18 1.10; O -1.08 0.25 -1.52; O -0.82 -2.19 0.30; O -2.34 -0.35 1.27; O 0.93 -2.50 -1.51; Si -2.19 -1.99 1.17; Si -2.27 -0.12 -2.47; Si 0.08 -3.34 -0.44; H -0.76 2.61 -2.24"}, "highest_top": {"distance_from_the_lowest_site_Å": 3.7, "film's_bonds_changed_since_then": {"broken": {"Si–C": 1}, "made": {"Si–O": 1}}, "neighbours_Å": "H 1.62, O 2.60, O 2.62", "guest's_Bader_charge_e": 0.56, "cell's_moment_μB": 5.0, "guest's_Hirshfeld_moment_μB": 4.78, "highest_filled_level": {"over_the_film's_valence_edge_eV": 4.55, "share_on_the_guest": 0.42}, "film's_strain_energy_eV": 1.7, "atoms_within_3.6_Å_of_the_guest_xyz": "H -1.42 0.63 0.49; C -2.19 -0.64 0.39; O 0.97 -2.40 0.28; H -1.89 -1.47 1.05; O 0.42 -1.57 -2.05; H -2.35 -1.03 -0.61; O -1.36 0.25 -2.48; H -0.68 0.27 2.85; H -1.23 2.52 1.53; Si 1.05 -2.87 -1.29; H 0.46 2.96 1.53; Si -0.58 -0.98 -3.18; H 3.36 1.05 0.70"}, "hops": [{"top_eV": 2.0, "neighbours_at_the_top_Å": "H 1.64, O 2.08, O 2.34", "next_site_eV": 1.72, "neighbours_there_Å": "H 1.65, H 2.13, O 2.14, O 2.36, O 2.38", "guest_moves_Å": 3.6, "film's_largest_move_Å": 2.7, "lesser_sites_passed": 2}, {"top_eV": 1.89, "neighbours_at_the_top_Å": "H 1.65, H 2.01, O 2.16, H 2.29, O 2.40, O 2.61", "next_site_eV": 0.38, "neighbours_there_Å": "H 1.68, C 2.10, O 2.50, O 2.56", "guest_moves_Å": 0.6, "film's_largest_move_Å": 2.6}, {"top_eV": 2.51, "neighbours_at_the_top_Å": "H 1.62, O 2.60, O 2.62", "next_site_eV": 1.21, "neighbours_there_Å": "none (the nearest is O at 3.19)", "guest_moves_Å": 4.6, "film's_largest_move_Å": 2.6}, {"top_eV": 1.87, "neighbours_at_the_top_Å": "O 1.97, Si 2.52", "next_site_eV": 1.09, "neighbours_there_Å": "O 1.87, H 2.16, Si 2.47", "guest_moves_Å": 2.9, "film's_largest_move_Å": 1.6}, {"top_eV": 2.25, "neighbours_at_the_top_Å": "O 2.34, O 2.52, Si 2.61", "next_site_eV": 1.77, "neighbours_there_Å": "O 2.55", "guest_moves_Å": 5.2, "film's_largest_move_Å": 1.5, "lesser_sites_passed": 1}, {"top_eV": 2.32, "neighbours_at_the_top_Å": "O 2.33, O 2.43", "next_site_eV": 1.21, "neighbours_there_Å": "none (the nearest is O at 3.19)", "guest_moves_Å": 9.5, "film's_largest_move_Å": 1.3}], "film's_bonds_changed_at_the_end": {"broken": {"Si–C": 1}, "made": {"Si–O": 1, "C–H": 1}}, "lasting_change_in_the_film_eV": -0.99}}}, "doubts": ["Some of these results are doubtful; see the notes after them."], "notes_on_the_results": {"doubts": ["At the highest top in cell 2, the program questions the state or energy in DD-PBE0 (changed_orbitals).", "The highest top in cell 2 is the highest point of a pull or a band, as no saddle converged, so it's rough."]}, "run_times": ["further relaxations at one charge, in r²SCAN at the searches' cutoff, in our DFT code, 3 runs (126 atoms): 129 to 138 s each on one H100.", "a stretch of the search for hops, in r²SCAN at the searches' cutoff, in our DFT code, 6 runs (126 atoms): 683 to 1,179 s each on one H100.", "searches for saddles and their ends with a learned potential, and not DFT, 6 runs (126 atoms): 189 to 621 s each on one shared H100.", "saddles from proposed paths, in r²SCAN at the searches' cutoff, in our DFT code, 3 runs (126 atoms): 195 to 432 s each on one H100.", "single points in r²SCAN, with the search for lower states, in our DFT code, 9 runs (125 to 126 atoms): 57 to 761 s each on 8 vCPUs (AMD EPYC 9755).", "single points in r²SCAN, then r²SCAN+rVV10, then PBEsol, with the search for lower states, in our DFT code, 9 runs (126 atoms): 195 to 341 s each on 8 vCPUs (AMD EPYC 9755).", "single points in HSE06, then DD-PBE0, with the search for lower states, in our DFT code, 9 runs (126 atoms): 32 to 78 s each on one H100.", "relaxations of the film with the guest taken out, in r²SCAN at the searches' cutoff, in our DFT code, 3 runs (125 atoms): 266 to 380 s each on 4 vCPUs (AMD EPYC 9755).", "bands that could complete a lower chain, in r²SCAN at the searches' cutoff, in our DFT code (126 atoms): 95 s on one H100."]}